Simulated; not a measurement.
{"formula": "LaHIBr", "space_group": "R3m", "property": "effective masses", "method": {"name": "r²SCAN+rVV10 without spin–orbit coupling or phonons, as the bare bands' conductivity masses, averaged over each edge's carriers at 300 K", "program": "The DFT code and BoltzTraP2 26.3.1", "known_error": "In our tests against HSE06 with spin–orbit coupling, r²SCAN's mean masses were 8% off for the electrons of 12 semiconductors and 13% off for the holes of nine, which were mostly too light."}, "notes": ["A carrier's mass is the harmonic mean over directions.", "The distance to the next band is the least at one k-point, among the states within 0.1 eV of the edge.", "Spin–orbit coupling on its heavy atoms can change the masses markedly.", "Coordinates of k are in the reciprocal axes of the conventional cell.", "The remaining notes are on the crystal's structure and ground state.", "The gap of a halide in r²SCAN+rVV10 is typically 25 to 35% too narrow, by our tests.", "With spin–orbit coupling a gap in r²SCAN+rVV10 is usually too narrow, so it needn't be nearer the real one than the gap without."], "values": {"electron_mass_mₑ": 2.2, "electron_masses_by_direction_mₑ": {"in the ab plane": 1.6, "along c": 12}, "electron_density_of_states_mass_mₑ": 2.7, "effective_density_of_conduction_states_at_300_K_per_cm3": 1.1e+20, "conduction_bottom_at": "zone-boundary point k = (0, 0, 1.5)", "distance_to_the_next_conduction_band_eV": 0.23, "hole_mass_mₑ": 1.5, "hole_masses_by_direction_mₑ": {"in the ab plane": 1.1, "along c": 5.3}, "hole_density_of_states_mass_mₑ": 4.6, "effective_density_of_valence_states_at_300_K_per_cm3": 2.5e+20, "valence_top_at": "near k = (0.01, 0.07, 1.37)", "distance_to_the_next_valence_band_eV": 0.06}, "structure": {"cell": {"a": 4.158, "c": 22.18}, "sites": [["La", "3a", 0, 0, 0], ["H", "3a", 0, 0, 0.3348], ["I", "3a", 0, 0, 0.7662], ["Br", "3a", 0, 0, 0.5803]], "relaxed_in": "r²SCAN+rVV10", "starting_structure": "a calculated one from the Alexandria database"}, "ground_state": {"method": "r²SCAN+rVV10", "program": "dft", "energy_above_hull_meV_per_atom": 3, "magnetic_order": "none"}, "run_times": {"this_property": ["r²SCAN+rVV10 single point with band energies, 7 runs (4 atoms, 100 k-points): from 6 s (bands at 1 k-point) to 31 s (bands at 320 k-points) on 4 vCPUs (Intel Xeon), summing to 1.7 min.", "BoltzTraP2, band interpolation and Boltzmann transport (4 atoms, 7 bands, 450 irreducible k-points): 33 s on 4 vCPUs (AMD EPYC).", "Together these used 9.0 vCPU-minutes."]}}